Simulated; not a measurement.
{"material": "amorphous SiO₂/largely crystalline HfO₂ with an oxide layer of 75% Zr and 25% Sr", "family": "dipole layers between amorphous silica and largely crystalline hafnia", "design": {"dopant": "Sr", "codopant": "Zr", "share": 75}, "added_cations_1e14_per_cm2": {"Sr": 1.81, "Zr": 5.44}, "method": "Learned potentials made this structure. NEP89 quenched the two films, and PET-MAD relaxed them, and then, with every mass set to 25 u, melted the middle of the stack at 5000 K, held it at 3200 K for 4.5 ps, cooled it to 1400 K in 9 ps and then to 100 K, and relaxed it. r²SCAN at 500 eV (PAW, Γ point, dipole correction) then relaxed it for up to 12 steps, towards 0.12 eV/Å. Atoms tagged 0 stayed where the potentials put them, and those tagged 2 moved as one body. The undoped stacks' and crystalline oxides' values were calculated beforehand in the DFT code, with the same PAW files. A threshold shift is the vacuum step of a blank, which is the same stack with a layer of HfO₂, less this stack's.", "check_against_measurements": "This method missed its check: for six elements, differences between mean shifts were 0.32 V off, where 0.25 was allowed and predicting no change gives 0.44. That supports a large change's direction, and not its size. The other quantities are unchecked. Measured with Sr alone, in other stacks: the most negative of five caps of unknown dose (Kirsch et al., Applied Physics Letters, 2008), whose shifts were 0.25 to 0.6 V in size (Sivasubramani et al., VLSI Symposium 2007). No measured shift was compared for Zr.", "limits": "There is no silicon channel, gate metal or fixed charge, and the layer was put at the interface by hand. The potentials have no explicit long-range electrostatics. PET-MAD's energies favour large dipoles more than r²SCAN's do, so it probably exaggerates differences between layers. The slab's free faces can set its gap. The melt's height is fixed by an assumed volume for each oxide, which the added thickness mostly repeats.", "note": "This is one small glass. Its step scatters from glass to glass by 0.6 to 1.2 V, depending on the layer, so only the mean of many is a prediction. A state's shares are as the DFT code divides it among the atoms, and another division would give other shares.", "zero_of_the_shifts": "The blank only adds HfO₂ to HfO₂, which should shift nothing, yet its vacuum step lies 0.26 ± 0.05 V from that of the stack with no layer, for an unknown cause. So the zero of these shifts is unsure by about that much, and those from the blank were mostly more negative than the measured ones.", "threshold_shift_of_all_cells_V": {"mean": -0.429, "standard_error": 0.064, "cells": 127, "mean_from_the_stack_with_no_layer": -0.161}, "r2SCAN": {"vacuum_step_hafnia_less_silica_eV": -1.684, "slab_gap_eV": 3.913, "highest_filled_state_shares": {"O": 0.94, "Si": 0.0, "Hf": 0.04, "Zr": 0.02, "Sr": 0.01}, "lowest_empty_state_shares": {"O": 0.47, "Si": 0.0, "Hf": 0.52, "Zr": 0.01, "Sr": 0.0}, "threshold_shift_V": -0.157, "largest_force_left_eV_per_angstrom": 0.036, "dopants": {"Sr": {"effective_coordination_number": 5.63, "oxygen_bond_angstrom": 2.576, "share_of_its_oxygens_on_Si": 0.45, "share_of_its_oxygens_on_Hf": 0.45}, "Zr": {"effective_coordination_number": 4.7, "oxygen_bond_angstrom": 2.055, "share_of_its_oxygens_on_Si": 0.48, "share_of_its_oxygens_on_Hf": 0.43}}, "Si_O_Si_bridges": 41, "oxygens_on_one_Si": 14, "O_O_bonds": 0}, "structure_from_the_learned_potentials": {"cell_angstrom": [10.5, 10.5, 30.0], "elements": "O Si O Si O O Si Si O Si O Si O O O O Si O O O O Si Si O O O Si O O O O O Si O O O O Si O O O O Si O O Si Si Si O O O Si O O Si O O O O O O Si Si O O O O O Si Si Si Si O Hf O O Hf O O O Hf Hf O O O Hf O Hf O Hf O O Hf O O O O Hf O O O O O Hf Hf O O Hf Hf O O Hf Hf O Hf O O Hf O O O O O O O O Hf O Hf O Hf O O O O O O Hf O O O Hf Hf Hf Zr Sr O Zr O Sr O O O O Zr O O O O Zr Zr O O Zr O O", "tags": "0011100001111100010101111001100101010111011010111111001101100000000000111122222221121211112122221211111121212222222221211112222111221212111121111111111111111111111111", "positions_angstrom": [[10.264, 2.8, 5.75], [2.263, 7.018, 7.294], [0.521, 7.071, 13.654], [4.432, 2.931, 16.06], [3.505, 6.792, 11.401], [3.798, 2.827, 8.539], [10.419, 5.594, 7.79], [8.931, 3.667, 6.258], [3.517, 6.931, 6.291], [4.344, 6.622, 12.77], [1.403, 5.444, 10.743], [3.759, 2.567, 10.101], [7.203, 3.687, 11.688], [0.634, 0.202, 11.333], [2.628, 7.058, 8.875], [5.298, 7.05, 8.115], [6.586, 6.3, 8.707], [5.516, 5.46, 12.587], [7.691, 7.498, 8.772], [8.997, 6.814, 11.065], [1.378, 5.684, 7.111], [9.787, 2.66, 16.035], [6.018, 9.223, 12.801], [9.101, 2.472, 10.208], [8.395, 1.509, 12.476], [4.754, 1.205, 6.598], [3.985, 2.627, 6.935], [6.765, 1.42, 10.337], [4.769, 3.62, 10.795], [5.816, 10.239, 8.568], [1.142, 0.468, 6.38], [7.512, 8.738, 13.043], [9.658, 3.0, 8.82], [5.802, 9.638, 11.23], [2.437, 2.69, 6.386], [9.264, 4.094, 15.589], [10.167, 6.987, 8.566], [5.936, 4.604, 11.262], [2.252, 2.869, 10.547], [4.992, 8.017, 13.139], [7.506, 3.908, 5.472], [1.303, 8.172, 10.812], [5.642, 0.28, 10.111], [3.308, 9.922, 7.69], [4.363, 4.096, 17.091], [5.055, 7.336, 6.528], [0.546, 9.52, 10.248], [9.066, 7.561, 9.641], [6.325, 5.694, 10.163], [3.493, 1.517, 16.138], [9.471, 9.093, 10.045], [1.573, 3.991, 11.506], [1.452, 8.335, 6.786], [1.031, 9.946, 8.786], [2.189, 6.848, 10.442], [4.212, 1.032, 10.362], [5.306, 8.948, 6.304], [0.376, 3.205, 12.256], [5.57, 10.377, 13.86], [5.923, 6.235, 5.662], [10.247, 4.506, 8.972], [1.723, 9.815, 7.365], [6.281, 4.722, 6.233], [6.855, 5.044, 7.723], [4.933, 3.802, 6.305], [8.547, 2.899, 7.641], [9.44, 5.187, 6.568], [0.447, 2.175, 8.235], [0.943, 2.064, 6.665], [4.836, 10.209, 7.262], [2.908, 4.608, 14.142], [7.821, 2.268, 11.181], [2.144, 5.327, 18.707], [4.252, 9.375, 18.781], [0.651, 6.395, 24.464], [0.646, 8.837, 24.526], [9.4, 2.449, 24.103], [2.396, 6.444, 22.506], [4.146, 6.394, 24.463], [2.397, 1.197, 22.522], [2.396, 7.69, 24.095], [6.193, 6.551, 20.343], [9.474, 3.979, 19.367], [9.397, 9.169, 22.713], [4.075, 3.566, 14.583], [5.899, 2.449, 24.103], [2.406, 10.429, 18.702], [5.612, 1.415, 20.462], [9.514, 0.93, 19.324], [2.388, 6.477, 20.297], [5.894, 6.448, 22.505], [0.478, 2.773, 17.164], [0.65, 5.032, 22.988], [2.397, 3.915, 22.706], [7.648, 8.837, 24.528], [0.648, 3.594, 24.522], [7.653, 10.436, 20.923], [9.397, 7.693, 24.096], [7.308, 2.264, 19.693], [6.966, 5.85, 18.695], [9.297, 6.55, 18.035], [2.712, 4.302, 12.597], [4.002, 2.41, 20.602], [9.346, 9.397, 20.37], [4.148, 10.284, 23.004], [0.664, 10.286, 20.964], [9.4, 6.445, 22.509], [0.976, 3.8, 19.018], [7.649, 10.285, 23.006], [5.899, 3.92, 22.709], [7.649, 1.152, 24.481], [2.398, 2.447, 24.104], [0.648, 10.284, 23.004], [9.401, 3.915, 22.704], [7.651, 5.031, 22.985], [0.651, 1.15, 24.48], [4.146, 8.835, 24.524], [9.171, 2.386, 20.591], [4.149, 1.149, 24.479], [4.263, 9.371, 16.781], [4.24, 5.802, 20.72], [0.18, 7.794, 19.791], [2.315, 2.344, 18.676], [5.899, 9.173, 22.716], [7.651, 3.594, 24.518], [5.898, 1.201, 22.522], [5.897, 7.691, 24.095], [5.824, 8.091, 18.959], [7.382, 7.45, 17.566], [0.436, 10.069, 16.767], [4.147, 5.031, 22.987], [2.397, 9.17, 22.713], [7.631, 5.12, 20.977], [9.398, 1.196, 22.523], [8.058, 7.674, 20.505], [7.646, 6.397, 24.459], [0.761, 2.565, 20.658], [2.33, 1.19, 20.406], [0.648, 5.324, 20.804], [6.305, 6.776, 16.169], [4.147, 3.592, 24.52], [9.253, 6.048, 20.06], [5.398, 0.179, 15.775], [7.762, 0.678, 18.239], [10.499, 5.974, 15.136], [6.906, 4.834, 14.908], [4.159, 10.326, 20.767], [9.262, 10.083, 15.545], [5.87, 2.165, 15.895], [3.736, 6.396, 16.897], [8.693, 1.591, 16.666], [9.233, 8.136, 16.065], [8.671, 6.234, 14.082], [1.198, 6.954, 16.537], [10.313, 1.292, 12.775], [10.41, 1.644, 14.876], [7.206, 10.064, 16.389], [3.588, 6.125, 14.146], [1.581, 4.629, 15.021], [9.23, 7.67, 12.882], [1.817, 1.09, 17.181], [8.644, 9.298, 18.41], [5.715, 0.476, 18.607], [0.154, 8.095, 17.671], [9.852, 9.834, 13.698], [3.01, 7.835, 19.031]]}, "structure_after_r2SCAN": {"cell_angstrom": [10.5, 10.5, 30.0], "elements": "O Si O Si O O Si Si O Si O Si O O O O Si O O O O Si Si O O O Si O O O O O Si O O O O Si O O O O Si O O Si Si Si O O O Si O O Si O O O O O O Si Si O O O O O Si Si Si Si O Hf O O Hf O O O Hf Hf O O O Hf O Hf O Hf O O Hf O O O O Hf O O O O O Hf Hf O O Hf Hf O O Hf Hf O Hf O O Hf O O O O O O O O Hf O Hf O Hf O O O O O O Hf O O O Hf Hf Hf Zr Sr O Zr O Sr O O O O Zr O O O O Zr Zr O O Zr O O", "tags": "0011100001111100010101111001100101010111011010111111001101100000000000111122222221121211112122221211111121212222222221211112222111221212111121111111111111111111111111", "positions_angstrom": [[10.264, 2.8, 5.75], [2.263, 7.018, 7.294], [0.707, 7.188, 13.624], [4.816, 3.048, 15.77], [3.538, 6.843, 11.415], [3.798, 2.827, 8.539], [10.419, 5.594, 7.79], [8.931, 3.667, 6.258], [3.517, 6.931, 6.291], [4.414, 6.636, 12.759], [1.408, 5.505, 10.696], [3.76, 2.585, 10.105], [7.237, 3.696, 11.638], [0.659, 0.251, 11.286], [2.628, 7.058, 8.875], [5.298, 7.05, 8.115], [6.586, 6.3, 8.707], [5.558, 5.461, 12.576], [7.691, 7.498, 8.772], [9.063, 6.775, 11.058], [1.378, 5.684, 7.111], [10.166, 2.823, 16.018], [6.127, 9.196, 12.74], [9.113, 2.433, 10.198], [8.415, 1.532, 12.482], [4.754, 1.205, 6.598], [3.985, 2.627, 6.935], [6.764, 1.411, 10.348], [4.771, 3.63, 10.807], [5.816, 10.239, 8.568], [1.142, 0.468, 6.38], [7.632, 8.706, 12.845], [9.658, 3.0, 8.82], [5.772, 9.626, 11.205], [2.437, 2.69, 6.386], [9.564, 4.255, 15.683], [10.167, 6.987, 8.566], [5.955, 4.601, 11.257], [2.264, 2.918, 10.569], [5.098, 8.012, 13.153], [7.506, 3.908, 5.472], [1.334, 8.212, 10.826], [5.63, 0.287, 10.106], [3.308, 9.922, 7.69], [5.035, 4.38, 16.582], [5.055, 7.336, 6.528], [0.553, 9.535, 10.245], [9.072, 7.547, 9.647], [6.32, 5.7, 10.158], [4.036, 1.625, 16.227], [9.487, 9.075, 10.076], [1.564, 4.072, 11.477], [1.452, 8.335, 6.786], [1.031, 9.946, 8.786], [2.222, 6.893, 10.448], [4.205, 1.046, 10.364], [5.306, 8.948, 6.304], [0.34, 3.302, 12.19], [5.8, 10.354, 13.836], [5.923, 6.235, 5.662], [10.247, 4.506, 8.972], [1.723, 9.815, 7.365], [6.281, 4.722, 6.233], [6.855, 5.044, 7.723], [4.933, 3.802, 6.305], [8.547, 2.899, 7.641], [9.44, 5.187, 6.568], [0.447, 2.175, 8.235], [0.943, 2.064, 6.665], [4.836, 10.209, 7.262], [2.937, 4.652, 14.13], [7.83, 2.261, 11.174], [2.72, 5.448, 18.616], [4.75, 9.537, 18.747], [1.175, 6.577, 24.405], [1.17, 9.018, 24.466], [9.925, 2.631, 24.043], [2.921, 6.626, 22.446], [4.67, 6.576, 24.403], [2.922, 1.378, 22.462], [2.921, 7.872, 24.035], [6.729, 6.715, 20.288], [9.98, 4.133, 19.269], [9.921, 9.351, 22.653], [3.958, 3.434, 14.44], [6.424, 2.63, 24.044], [2.888, 10.579, 18.684], [6.108, 1.601, 20.423], [10.02, 1.092, 19.329], [2.919, 6.598, 20.212], [6.418, 6.63, 22.445], [0.945, 2.865, 17.066], [1.174, 5.213, 22.928], [2.922, 4.096, 22.646], [8.173, 9.019, 24.468], [1.172, 3.775, 24.462], [8.156, 10.576, 20.852], [9.922, 7.874, 24.036], [7.816, 2.429, 19.682], [7.624, 6.05, 18.669], [9.869, 6.701, 17.895], [2.656, 4.444, 12.585], [4.506, 2.602, 20.535], [9.879, 9.556, 20.332], [4.672, 10.465, 22.944], [1.197, 10.457, 20.914], [9.925, 6.626, 22.449], [1.479, 3.968, 18.918], [8.173, 10.466, 22.946], [6.424, 4.101, 22.649], [8.173, 1.333, 24.421], [2.923, 2.628, 24.044], [1.172, 10.465, 22.945], [9.926, 4.096, 22.644], [8.176, 5.213, 22.925], [1.176, 1.331, 24.421], [4.67, 9.017, 24.464], [9.694, 2.593, 20.55], [4.673, 1.331, 24.42], [4.712, 9.523, 16.762], [4.772, 5.953, 20.668], [0.683, 7.966, 19.709], [2.801, 2.508, 18.61], [6.423, 9.355, 22.656], [8.176, 3.776, 24.459], [6.423, 1.382, 22.462], [6.421, 7.873, 24.035], [6.324, 8.248, 18.928], [7.905, 7.67, 17.503], [0.913, 10.243, 16.677], [4.672, 5.212, 22.927], [2.921, 9.351, 22.653], [8.158, 5.272, 20.922], [9.923, 1.377, 22.463], [8.586, 7.839, 20.455], [8.17, 6.578, 24.399], [1.271, 2.757, 20.591], [2.832, 1.375, 20.354], [1.163, 5.486, 20.701], [6.734, 7.024, 16.189], [4.672, 3.774, 24.46], [9.741, 6.21, 19.915], [5.835, 0.313, 15.705], [8.246, 0.818, 18.283], [10.706, 6.21, 15.192], [7.208, 4.921, 15.063], [4.671, 10.509, 20.722], [9.643, 10.265, 15.551], [6.244, 2.322, 15.437], [4.19, 6.669, 16.718], [9.098, 1.771, 16.729], [9.677, 8.288, 16.04], [8.877, 6.376, 14.141], [1.687, 7.188, 16.435], [10.354, 1.382, 12.693], [10.601, 1.79, 14.782], [7.642, 10.219, 16.366], [3.703, 6.127, 14.154], [1.666, 4.743, 15.071], [9.387, 7.716, 12.826], [2.297, 1.21, 17.153], [9.16, 9.463, 18.36], [6.194, 0.657, 18.564], [0.694, 8.293, 17.612], [9.952, 9.94, 13.673], [3.509, 7.995, 18.984]]}, "run_times": ["melt and quench of 2 cells with the learned potential PET-MAD, 64 runs (166 atoms): 2,000 to 5,212 s each on 4 vCPUs (AMD EPYC, Intel Xeon).", "r²SCAN relaxation, 128 runs (166 atoms): 101 to 847 s each on 16 vCPUs (AMD EPYC, Intel Xeon).", "HSE06 single point, 4 runs (166 atoms): 490 to 643 s each on 16 vCPUs (AMD EPYC)."]}